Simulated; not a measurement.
{"formula": "Sr2ZnIn", "space_group": "Fm-3m", "property": "plasma frequency and Fermi velocity", "method": {"name": "r²SCAN", "program": "The DFT code and BoltzTraP2 26.3.1", "known_error": "In our tests on 28 metals, its plasma frequencies missed the measured ones by 13% in the median and were mostly too high, most of all in the magnets Fe and FeSn, at 1.7 and 2.6 times the measured."}, "notes": ["BoltzTraP2 interpolated the bands from 145 irreducible k-points. The sums over the Fermi surface are at 300 K, without spin–orbit coupling. The plasma frequency is Drude's, unscreened. All electrons are taken to have one mean free path λ, which isn't calculated. Correlations that make electrons heavier are left out."], "values": {"plasma_frequency_eV": 4.72, "rms_fermi_velocity_1e5_m_per_s": 6.04, "resistivity_times_mean_free_path_1e-16_ohm_m2": 14.6}, "structure": {"cell": {"a": 7.975}, "sites": [["Sr", "8c", 0.25, 0.25, 0.25], ["Zn", "4a", 0, 0, 0], ["In", "4b", 0.5, 0.5, 0.5]], "relaxed_in": "r²SCAN", "starting_structure": "a calculated one from the Alexandria database"}, "ground_state": {"method": "r²SCAN", "program": "dft", "energy_above_hull_meV_per_atom": 40, "magnetic_order": "none"}, "notes_on_the_results": {"notes": ["On their own k-mesh, these sums have 0.74 states per eV and atom at the Fermi level."]}, "run_times": {"this_property": ["r²SCAN single point with band energies, 5 runs (4 atoms, 7×7×7 k-mesh): from 7 s (bands at 29 k-points) to 12 s (bands at 320 k-points) on 4 vCPUs (AMD EPYC), summing to 48 s.", "BoltzTraP2, band interpolation and Boltzmann transport, 3 runs (4 atoms, 3 bands): from 5 s (145 irreducible k-points) to 8 s (72 irreducible k-points) on 4 vCPUs (AMD EPYC), summing to 20 s.", "Together these used 4.5 vCPU-minutes."]}}